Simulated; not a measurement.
{"formula": "Na2SeO4", "space_group": "Fddd", "property": "phonon spectrum", "method": {"name": "harmonic phonons by finite displacements in r²SCAN", "program": "The DFT code for the forces and phonopy 4.13 for the interpolation, with our own scripts for the force constants and sums", "known_error": "In our tests of r²SCAN on insulators without moments, the highest optical frequency at Γ, without any longitudinal shift, was typically 1.3% from the measured one (91 crystals) and the entropy at 298 K 1.2% (62), with nine in ten within about 6 and 4%, but one soft polar mode was 30% too low."}, "notes": ["The force constants are from frozen waves at 5 distinct wavevectors, on a superlattice that is at least 11 Å across.", "The LO–TO splitting is from Born charges and ε∞ found by perturbation theory with r²SCAN.", "The optical frequencies at Γ are without the shift of the longitudinal modes.", "The sums over the modes are given whether or not the crystal survives to each temperature, and leave out anharmonicity and thermal expansion.", "An instability between the calculated wavevectors could be missed, as could a weak one to a uniform strain.", "The Debye temperature is that of a Debye spectrum with the same mean frequency, and can lie far from the usual one, which rests on the sound waves.", "The dispersion's lines are in the reciprocal axes of the conventional cell, and run from Γ up to the wave that doubles the primitive cell. A point with * is interpolated, which is least sure for the lowest branches, and can make a real mode imaginary. At ζ = 0 the longitudinal modes have their shift for that direction.", "Wavevectors q are in the reciprocal axes of the conventional cell. After ≡ comes the shortest equivalent one.", "The remaining notes are on the crystal's structure and ground state.", "The gap in r²SCAN is typically 20 to 30% too narrow, by our tests."], "caution": "The crystal's structure or ground state is in some doubt; see the notes after the results.", "structure": {"origin_choice": 2, "cell": {"a": 6.091, "b": 10.09, "c": 12.549}, "sites": [["Na", "16f", 0.125, 0.4403, 0.125], ["Se", "8a", 0.125, 0.125, 0.125], ["O", "32h", 0.03, 0.2763, 0.4477]], "relaxed_in": "r²SCAN", "starting_structure": "a measured one from the Crystallography Open Database"}, "values": {"has_imaginary_modes": false, "highest_frequency_cm-1": 926, "optical_frequencies_at_gamma_cm-1": [77, 80, 80, 92, 114, 125, 136, 137, 158, 159, 161, 161, 166, 166, 175, 184, 195, 237, 252, 253, 257, 325, 342, 359, 397, 400, 402, 414, 428, 441, 456, 844, 846, 856, 861, 870, 875, 885, 891], "highest_longitudinal_frequency_at_gamma_cm-1": 926, "frequencies_at_zone_boundary_cm-1": {"q = (0, 0, 1)": [50, 50, 58, 58, 108, 108, 113, 113, 148, 148, 158, 158, 159, 159, 161, 161, 184, 184, 190, 190, 221, 221, 233, 233, 336, 336, 380, 380, 401, 401, 446, 446, 450, 450, 846, 846, 868, 868, 878, 878, 901, 901], "q = (0, 1, 0)": [62, 62, 80, 80, 101, 101, 107, 107, 132, 132, 145, 145, 154, 154, 162, 162, 188, 188, 199, 199, 249, 249, 252, 252, 334, 334, 372, 372, 398, 398, 430, 430, 464, 464, 845, 845, 860, 860, 879, 879, 911, 911], "q = (1/2, 1/2, 1/2)": [67, 74, 83, 87, 99, 102, 105, 110, 128, 132, 134, 148, 155, 162, 172, 177, 185, 187, 193, 193, 230, 233, 248, 254, 328, 333, 368, 384, 401, 416, 420, 435, 454, 461, 845, 845, 858, 865, 874, 882, 882, 923], "q = (1, 0, 0) ≡ (0, 1, 1)": [82, 82, 93, 93, 96, 96, 126, 126, 140, 140, 150, 150, 158, 158, 168, 168, 198, 198, 200, 200, 220, 220, 236, 236, 337, 337, 375, 375, 408, 408, 412, 412, 469, 469, 845, 845, 857, 857, 883, 883, 907, 907]}, "dispersion_cm-1": {"(ζ, 0, 0)": {"ζ = 0": [0, 0, 0, 77, 80, 80, 92, 114, 125, 136, 137, 158, 159, 161, 166, 166, 175, 184, 195, 206, 252, 253, 257, 261, 325, 342, 359, 397, 402, 414, 427, 428, 441, 456, 844, 847, 856, 861, 875, 885, 891, 919], "ζ = 1/2*": [49, 55, 91, 94, 95, 105, 113, 114, 135, 139, 140, 146, 149, 158, 160, 164, 185, 187, 197, 203, 236, 242, 248, 252, 330, 335, 365, 388, 402, 416, 420, 420, 455, 460, 844, 846, 859, 864, 872, 879, 896, 913], "ζ = 1": [82, 82, 93, 93, 96, 96, 126, 126, 140, 140, 150, 150, 158, 158, 168, 168, 198, 198, 200, 200, 220, 220, 236, 236, 337, 337, 375, 375, 408, 408, 412, 412, 469, 469, 845, 845, 857, 857, 883, 883, 907, 907]}, "(0, ζ, 0)": {"ζ = 0": [0, 0, 0, 77, 80, 80, 92, 114, 125, 136, 157, 158, 159, 161, 161, 166, 166, 184, 195, 227, 237, 252, 253, 257, 325, 342, 359, 397, 400, 402, 414, 441, 456, 465, 844, 847, 856, 861, 870, 885, 891, 926], "ζ = 1/2*": [27, 41, 70, 85, 89, 98, 116, 117, 119, 127, 142, 143, 152, 158, 160, 169, 171, 193, 199, 215, 241, 248, 255, 256, 329, 340, 364, 386, 399, 401, 419, 438, 461, 464, 844, 846, 855, 868, 869, 887, 893, 923], "ζ = 1": [62, 62, 80, 80, 101, 101, 107, 107, 132, 132, 145, 145, 154, 154, 162, 162, 188, 188, 199, 199, 249, 249, 252, 252, 334, 334, 372, 372, 398, 398, 430, 430, 464, 464, 845, 845, 860, 860, 879, 879, 911, 911]}, "(0, 0, ζ)": {"ζ = 0": [0, 0, 0, 77, 80, 80, 92, 114, 125, 136, 137, 158, 159, 161, 161, 166, 166, 175, 188, 195, 237, 252, 257, 276, 325, 342, 359, 397, 400, 414, 428, 441, 449, 456, 844, 847, 861, 870, 875, 885, 891, 911], "ζ = 1/2*": [26, 33, 66, 73, 75, 94, 110, 118, 133, 133, 152, 155, 159, 160, 163, 163, 164, 186, 187, 195, 234, 236, 243, 260, 330, 341, 366, 392, 398, 409, 437, 443, 448, 456, 844, 846, 864, 870, 875, 882, 894, 908], "ζ = 1": [50, 50, 58, 58, 108, 108, 113, 113, 148, 148, 158, 158, 159, 159, 161, 161, 184, 184, 190, 190, 221, 221, 233, 233, 336, 336, 380, 380, 401, 401, 446, 446, 450, 450, 846, 846, 868, 868, 878, 878, 901, 901]}}, "density_of_states": {"bin_width_cm-1": 50, "percent_of_modes": [1, 12, 16, 18, 9, 2, 5, 6, 9, 5, 0, 0, 0, 0, 0, 0, 5, 11, 3]}, "mean_frequency_cm-1": 348, "mean_frequency_by_element_cm-1": {"Na": 180, "Se": 335, "O": 436}, "debye_temperature_of_the_mean_frequency_K": 668, "widest_gap_cm-1": 375, "branch_groups": [{"branches": 24, "range_cm-1": [0, 276], "kinetic_energy_percent": {"Na": 49, "O": 36, "Se": 15}}, {"branches": 2, "range_cm-1": [325, 342], "kinetic_energy_percent": {"O": 98}}, {"branches": 8, "range_cm-1": [359, 469], "kinetic_energy_percent": {"O": 84, "Se": 14}}, {"branches": 2, "range_cm-1": [844, 847], "kinetic_energy_percent": {"O": 99}}, {"branches": 6, "range_cm-1": [855, 926], "kinetic_energy_percent": {"O": 79, "Se": 21}}], "zero_point_energy_meV_per_atom": 64.7, "vibrational_free_energy_meV_per_atom": {"50 K": 64, "100 K": 62, "200 K": 50, "298 K": 29, "600 K": -70, "1000 K": -256}, "vibrational_entropy_J_per_K_mol_atoms": {"50 K": 2.1, "100 K": 7.2, "200 K": 16.4, "298 K": 23.5, "600 K": 38.4, "1000 K": 50.5}, "isochoric_heat_capacity_J_per_K_mol_atoms": {"50 K": 4.5, "100 K": 10.3, "200 K": 16.3, "298 K": 19.2, "600 K": 22.9, "1000 K": 24.1}, "isochoric_specific_heat_at_298_K_J_per_g_K": 0.713, "mean_on_site_force_constant_N_per_m": {"Na": 49, "Se": 976, "O": 261}, "rms_displacement_along_one_axis_at_298_K_Å": {"Na": 0.133, "Se": 0.097, "O": 0.131}, "rms_displacement_along_one_axis_at_0_K_Å": {"Na": 0.069, "Se": 0.04, "O": 0.068}, "rms_displacement_by_axis_at_298_K_Å": {"Na": {"a": 0.128, "b": 0.147, "c": 0.122}, "Se": {"a": 0.092, "b": 0.103, "c": 0.095}, "O": {"a": 0.133, "b": 0.135, "c": 0.126}}}, "ground_state": {"method": "r²SCAN", "program": "dft", "energy_above_hull_meV_per_atom": 0, "magnetic_order": "none"}, "notes_on_the_results": {"notes": ["The zone's boundary is listed only where a wave doubles the cell. The softest mode there has 39% of its kinetic energy on Se, 31% on O and 29% on Na, and moves the atoms mostly along b. Na moves furthest.", "The remaining notes are on the crystal's structure and ground state.", "Learned potentials relaxed some other structures of this formula and put them higher, and DFT didn't calculate them, so one may still be lower."]}, "run_times": {"this_property": ["r²SCAN single point, 13 runs (14 atoms, 4×4×4 k-mesh): 11 to 21 s each on 4 vCPUs (AMD EPYC), summing to 4.1 min.", "r²SCAN single point, 39 runs (28 atoms, 32 k-points): 10 to 16 s each on 16 vCPUs (AMD EPYC), summing to 8.2 min.", "r²SCAN DFPT permittivity and Born charges with their ground state (14 atoms, 48 k-points, further k-points of its own for the field's response): 10 s on 16 vCPUs (AMD EPYC).", "phonopy, phonon spectrum and thermal properties from given force constants (14 atoms): 4 s on 4 vCPUs (AMD EPYC).", "phonopy, phonon density of states from given force constants (14 atoms): 2 s on 4 vCPUs (AMD EPYC).", "phonopy, phonon dispersion from given force constants (14 atoms): 1 s on 4 vCPUs (AMD EPYC).", "Together these used 2.5 vCPU-hours."]}}